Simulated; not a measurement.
{"formula": "FeTaTe4", "space_group": "C2/m", "property": "band gap", "method": {"name": "HSE06, without phonons or spin–orbit coupling", "program": "dft", "known_error": "In our tests HSE06 left no gap in two magnets that are measured to have one of about 1 eV or more."}, "notes": ["The calculation keeps the crystal's symmetry, so it could miss a gap that needs orbitals or charges to order, or atoms to pair.", "Spin–orbit coupling, which is left out, can open a gap in a partly filled 4d or 5d shell.", "The remaining notes are on the crystal's structure and ground state.", "r²SCAN+rVV10 can give a metal moments that are too large, or that the real one lacks, and can choose the wrong order."], "structure": {"cell": {"a": 15.408, "b": 3.668, "c": 12.569, "beta": 119.96}, "sites": [["Fe", "4i", 0.2428, 0, 0.3476], ["Ta", "4i", 0.2453, 0, 0.8339], ["Te", "4i", 0.141, 0, 0.9738], ["Te", "4i", 0.1564, 0, 0.4864], ["Te", "4i", 0.3928, 0, 0.7819], ["Te", "4i", 0.3972, 0, 0.3121]], "relaxed_in": "r²SCAN+rVV10", "starting_structure": "a calculated one from the Open Quantum Materials Database"}, "values": {"band_gap_eV": 0.0}, "ground_state": {"method": "r²SCAN+rVV10", "program": "dft", "energy_above_hull_meV_per_atom": 20, "band_gap_eV": 0.0, "band_gap_with_spin_orbit_eV": 0.0, "magnetic_order": "antiferromagnetic"}, "notes_on_the_results": {"notes": ["The valence and conduction bands overlap, by at least 0.04 eV."]}, "run_times": {"this_property": ["HSE06 single point with band energies, 2 runs (24 atoms, 20 k-points, bands at 13 k-points, spin-polarised): 2.1 to 2.9 min each on 32 vCPUs (AMD EPYC).", "PBEsol+U single point, 8 runs (24 atoms, 5 k-points, spin-polarised): 15 to 50 s each on 4 vCPUs (AMD EPYC), summing to 3.9 min.", "PBEsol+U search for the lowest filling of the orbitals (24 atoms, 5 k-points, spin-polarised, light settings): 3.9 min on 4 vCPUs (AMD EPYC).", "Together these used 3.2 vCPU-hours."]}}